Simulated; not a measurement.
{"formula": "Rb2TiF6", "space_group": "P6_3mc", "property": "elastic stiffness", "method": {"name": "r²SCAN, from the stresses under strains of about 1% with the atoms relaxed, at 0 K", "program": "dft", "known_error": "In our tests of r²SCAN on semiconductors and insulators without moments, the bulk modulus was typically 6% from the measured one (167 crystals), and the shear modulus 4%, mostly too high (57)."}, "notes": ["The constants are the independent ones, in Voigt's notation, with x along a and y in the plane of a and b.", "The first three moduli are a polycrystal's, as Hill's means of Reuss's and Voigt's bounds, and they give the sound speeds and the Debye temperature. The hydrostatic bulk modulus is a single crystal's, in the limit of zero pressure. The minimum conductivity is Cahill's estimate of what vibrations alone would carry in the same solid fully disordered, at high temperature, and isn't the crystal's.", "An elastically stable crystal can still have unstable vibrations.", "The remaining notes are on the crystal's structure and ground state.", "The gap of a halide in r²SCAN is typically 25 to 35% too narrow, by our tests."], "structure": {"cell": {"a": 5.999, "c": 9.617}, "sites": [["Rb", "2a", 0, 0, 0], ["Rb", "2b", "1/3", "2/3", 0.2256], ["Ti", "2b", "1/3", "2/3", 0.8399], ["F", "6c", 0.1818, 0.8182, 0.7347], ["F", "6c", 0.4787, 0.5213, 0.9556]], "relaxed_in": "r²SCAN", "starting_structure": "a calculated one from the Materials Cloud three-dimensional crystals database, as copied in the data set Massive Atomic Diversity"}, "values": {"bulk_modulus_GPa": 24.6, "shear_modulus_GPa": 12.1, "young_modulus_GPa": 31.1, "poisson_ratio": 0.29, "elastically_stable": true, "elastic_constants_GPa": {"C11": 42.6, "C12": 17.2, "C13": 16.7, "C33": 35.9, "C44": 12.1}, "density_g_per_cm3": 3.69, "hydrostatic_bulk_modulus_GPa": 24.6, "bulk_modulus_bounds_GPa": [24.6, 24.7], "shear_modulus_bounds_GPa": [12.1, 12.1], "universal_anisotropy_index": 0.01, "bulk_over_shear_modulus": 2.04, "young_moduli_along_x_y_z_GPa": [32.3, 32.3, 26.6], "linear_compressibilities_along_x_y_z_per_TPa": [12.1, 12.1, 16.6], "longitudinal_sound_speed_km_per_s": 3.32, "transverse_sound_speed_km_per_s": 1.81, "mean_sound_speed_km_per_s": 2.02, "debye_temperature_K": 235, "minimum_lattice_thermal_conductivity_W_per_m_K": 0.59}, "measured": ["Measured on Rb2TiF6 (P-3m1): density 3.6 g/cm³."], "ground_state": {"method": "r²SCAN", "program": "dft", "energy_above_hull_meV_per_atom": 8, "magnetic_order": "none"}, "notes_on_the_results": {"notes": ["The remaining notes are on the crystal's structure and ground state.", "The crystal lies 8 meV per atom above another structure of this formula, one built by analogy with a form of Rb₂HfF₆, in space group P-3m1."]}, "run_times": {"this_property": ["r²SCAN relaxation in a fixed cell for the elastic constants, 5 runs (18 atoms, 75 k-points): from 11 s (4 steps) to 27 s (5 steps) on 16 vCPUs (AMD EPYC), summing to 85 s."]}}